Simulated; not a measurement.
{"formula": "Gd7LuO12", "space_group": "I2_12_12_1", "property": "lattice thermal conductivity", "of": {"temperature_K": 300}, "method": {"name": "the phonons' Boltzmann equation with three-phonon, four-phonon and isotope scattering but none by spins, and wave-like tunnelling between branches, on forces from r²SCAN", "program": "The DFT code, phono3py 4.13 and FourPhonon 1.3, with our own scripts for the force constants", "known_error": "In our test of r²SCAN near 300 K on 44 crystals that are bonded in three dimensions, it lay typically 13% above single crystals' measured values and 50% above polycrystals', and one in ten was off by a factor of 2. None of those was a metal or a magnet, or held hydrogen."}, "notes": ["Gd and Lu are ordered here on sites with like surroundings, over which a real sample may mix them at random. The conductivity is the ordered model's. Scattering by disorder is left out, so the disordered alloy's may be several times lower, above all where it mixes unlike masses.", "The conductivity is a mean over directions, for the perfect lattice as it is at 0 K, whether or not that survives to this temperature.", "The force constants were fitted to the forces in 70 randomly displaced supercells, with Born charges found by perturbation theory with PBEsol, on the crystal as relaxed in that.", "The forces are those of the ferrimagnetic state that was calculated, at 0 K. Heat that the spins carry is left out, and so is their scattering of phonons. That scattering would lower the lattice's part, above all where the spins are disordered. In our test at 300 K, MnF₂, MnO and MnTe, and NiO and Fe₂O₃ with a U, came out at 0.7 to 1.4 times their measured conductivities, but Cr₂O₃ at 3.4 times.", "The strongest bonds set the cubic forces' share, which says little of a loosely held atom.", "The carriers' medians are weighted by the heat that each mode carries, and that of the free path needn't be the product of the other two. These medians follow whichever modes still carry the heat, so more scattering can raise them.", "Branches are counted from the lowest at each wavevector.", "The phonons' mesh has 250 wavevectors, and a listed mode's share of the heat is that of all its equivalent wavevectors together. The modes nearest Γ also stand for the longer waves that the mesh misses, so their shares, and those of the lowest frequencies, depend on the mesh.", "Tunnelling between branches is in the conductivity, and is left out of the shares of the heat and of the medians.", "An element's sites are numbered in the order in which the structure lists them.", "The heat capacity and the diffusivity too are the vibrations' alone.", "Wavevectors q are in the reciprocal axes of the conventional cell.", "The remaining notes are on the crystal's structure and ground state.", "The gap in r²SCAN is typically 20 to 30% too narrow, by our tests.", "r²SCAN can choose the wrong magnetic order, or give one to a crystal that really has none."], "structure": {"cell": {"a": 10.739, "b": 10.742, "c": 10.755}, "sites": [["Gd", "4a", 0.0312, 0, 0.25], ["Gd", "4b", 0.25, 0.4706, 0], ["Gd", "4b", 0.25, 0.9683, 0], ["Gd", "4c", 0, 0.25, 0.0297], ["Gd", "4c", 0, 0.25, 0.5332], ["Gd", "8d", 0.2471, 0.2494, 0.7518], ["Lu", "4a", 0.5324, 0, 0.25], ["O", "8d", 0.1049, 0.3543, 0.877], ["O", "8d", 0.1107, 0.1518, 0.3794], ["O", "8d", 0.1169, 0.1055, 0.6537], ["O", "8d", 0.1215, 0.3906, 0.1502], ["O", "8d", 0.1498, 0.38, 0.6121], ["O", "8d", 0.1508, 0.1209, 0.1084]], "relaxed_in": "r²SCAN", "starting_structure": "a guess, made by putting other elements into another crystal's structure, and relaxing or resizing it with learned potentials"}, "values": {"conductivity_W_per_m_K": 9.5, "conductivity_by_axis_W_per_m_K": {"a": 9.4, "b": 9.7, "c": 9.4}, "isotopically_pure_conductivity_W_per_m_K": 9.6, "conductivity_in_100_nm_grains_W_per_m_K": 4.7, "conductivity_by_axis_within_one_100_nm_grain_W_per_m_K": {"a": 4.7, "b": 4.8, "c": 4.6}, "frequency_below_which_heat_is_carried_in_100_nm_grains_cm-1": {"50%": 63, "90%": 138}, "percent_of_heat_by_the_lowest_three_branches_in_100_nm_grains": 53, "lattice_thermal_diffusivity_mm2_per_s": 4.3, "isochoric_heat_capacity_MJ_per_m3_K": 2.22, "heat_carriers": {"median_free_path_nm": 140, "median_speed_km_per_s": 2.6, "median_lifetime_ps": 45, "percent_of_heat_capacity_that_carries_half_the_heat": 0.5}, "frequency_below_which_heat_is_carried_cm-1": {"50%": 46, "90%": 105}, "percent_of_heat_by_frequency_cm-1": {"0 to 40": 40, "40 to 60": 29, "60 to 80": 15, "80 to 100": 4, "100 to 120": 4, "120 to 140": 3, "over 140": 4}, "percent_of_heat_by_branch": {"1": 27, "2": 23, "3": 25, "4": 4, "5": 1, "6": 3, "7 to 120": 17}, "modes_that_carry_the_most_heat": [{"branch": 3, "at": "q = (0, 0, 1/5)", "equivalent_wavevectors": 2, "frequency_cm-1": 32, "speed_km_per_s": 5.1, "lifetime_ps": 120, "percent_of_heat": 3.4}, {"branch": 3, "at": "q = (0, 1/5, 0)", "equivalent_wavevectors": 2, "frequency_cm-1": 32, "speed_km_per_s": 5.1, "lifetime_ps": 110, "percent_of_heat": 3.2}, {"branch": 3, "at": "q = (1/5, 0, 0)", "equivalent_wavevectors": 2, "frequency_cm-1": 32, "speed_km_per_s": 5.1, "lifetime_ps": 110, "percent_of_heat": 3.1}, {"branch": 3, "at": "q = (1/5, 1/5, 1/5)", "equivalent_wavevectors": 8, "frequency_cm-1": 58, "speed_km_per_s": 5.1, "lifetime_ps": 32, "percent_of_heat": 2.9}, {"branch": 3, "at": "q = (0, 1/5, 1/5)", "equivalent_wavevectors": 4, "frequency_cm-1": 46, "speed_km_per_s": 5.1, "lifetime_ps": 51, "percent_of_heat": 2.5}, {"branch": 3, "at": "q = (1/5, 1/5, 0)", "equivalent_wavevectors": 4, "frequency_cm-1": 47, "speed_km_per_s": 5.1, "lifetime_ps": 50, "percent_of_heat": 2.5}, {"branch": 3, "at": "q = (1/5, 0, 1/5)", "equivalent_wavevectors": 4, "frequency_cm-1": 46, "speed_km_per_s": 5.1, "lifetime_ps": 48, "percent_of_heat": 2.4}, {"branch": 1, "at": "q = (1/5, 0, 1/5)", "equivalent_wavevectors": 4, "frequency_cm-1": 22, "speed_km_per_s": 2.4, "lifetime_ps": 180, "percent_of_heat": 2.0}], "heat_capacity_weighted_anharmonic_linewidth_percent_of_frequency": 1.6, "cubic_forces_at_classical_thermal_displacements_percent_of_harmonic": 15, "four_phonon_percent_of_heat_carrying_phonons_scattering": 3, "tunnelling_percent_of_conductivity": 7}, "ground_state": {"method": "r²SCAN", "program": "dft", "energy_above_hull_meV_per_atom": 4, "magnetic_order": "ferrimagnetic"}, "notes_on_the_results": {"notes": ["The conductivity would be 2% higher without four-phonon scattering, and unchanged in the relaxation-time approximation.", "Our own correction for the longest sound waves, which phono3py's mesh samples poorly, gives 15% of the conductivity.", "The grains' walls are taken to scatter every phonon. The conductivity in grains includes 0.69 W/(m K) of tunnelling, which was calculated again with the walls' scattering added to the modes' widths. The values by axis within one grain include tunnelling.", "Tunnelling isn't calculated again for the mean values without four-phonon scattering and with one isotope of each element, but is held at 0.68 W/(m K).", "By the fitted force constants, the lowest optical mode at Γ is 79 cm⁻¹, with 92% of its kinetic energy on Gd (71% on Gd6); and the lowest mode of the waves that double the cell, at q = (0, 1/2, 1/2), is 51 cm⁻¹, with 80% of its kinetic energy on Gd (26% on Gd6 and 20% on Gd4) and 10% on O. A mode can be low because its atoms are heavy, so these shares needn't show which atom is held most loosely.", "A separate calculation of its harmonic spectrum, by frozen waves, found no imaginary mode at its own wavevectors."]}, "run_times": {"this_property": ["Drawing of randomly displaced supercells: 10 s on 4 vCPUs (Intel Xeon).", "r²SCAN single point, 74 runs (spin-polarised): from 40 s (120 atoms, 2 k-points) to 4.9 min (200 atoms, 4 k-points) on 16 vCPUs (AMD EPYC), summing to 2.9 h.", "PBEsol single point, 2 runs (40 atoms, spin-polarised): 29 s (3×3×3 k-mesh) and 58 s (72 k-points) on 16 vCPUs (AMD EPYC).", "PBEsol relaxation (40 atoms, 3×3×3 k-mesh, spin-polarised, 6 steps): 51 s on 16 vCPUs (AMD EPYC).", "PBEsol single point with band energies, 2 runs (40 atoms, 72 k-points, spin-polarised): 70 s (bands at 8 k-points) and 2.1 min (bands at 38 k-points) on 16 vCPUs (AMD EPYC).", "PBEsol DFPT permittivity and Born charges with their ground state (40 atoms, 3×3×3 k-mesh, further k-points of its own for the field's response, spin-polarised): 3.1 min on 16 vCPUs (AMD EPYC).", "phono3py and FourPhonon, phonon Boltzmann transport with three-phonon scattering and randomly sampled four-phonon processes, after a fit of force constants to given forces (40 atoms, 250 three-phonon q-points): 33 min on 16 vCPUs (AMD EPYC).", "Together these used 57 vCPU-hours."]}}